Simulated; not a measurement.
{"formula": "Y4MgZn2Ga", "space_group": "R-3m", "property": "Bader charges", "method": {"name": "r²SCAN, with Bader's analysis of the density", "program": "our DFT code", "known_error": "In our tests on over 100 crystals, our DFT code's and VASP's mean charges of an element differed by 0.01 e in the median, and by about 0.3 e at most, in perchlorates, where our DFT code's match a calculation with all the electrons."}, "notes": ["Sites are numbered by element in the order of the structure's list, and are given only where an element's atoms differ by 0.05 e or more.", "A Bader charge is not an oxidation state: in a salt it's usually smaller, and in an alloy it also counts how the atoms share the space.", "Our own script averages the atoms' charges, and gives any maximum of the density on a bond between two like atoms of a non-metal or metalloid to those atoms.", "Electrons between the atoms, as in an electride, count as an atom's unless the density has a maximum there."], "values": {"mean_charges_e": {"Y": 1.39, "Mg": 0.49, "Zn": -2.02, "Ga": -2.0}, "charges_of_unlike_sites_e": {"Y1": 1.43, "Y2": 1.35}, "mean_basin_volumes_Å3": {"Y": 18.7, "Mg": 15.6, "Zn": 33.6, "Ga": 32.8}}, "structure": {"cell": {"a": 5.115, "c": 25.206}, "sites": [["Y", "6c", 0, 0, 0.1297], ["Y", "6c", 0, 0, 0.3809], ["Mg", "3a", 0, 0, 0], ["Zn", "6c", 0, 0, 0.2601], ["Ga", "3b", 0, 0, 0.5]], "relaxed_in": "r²SCAN", "starting_structure": "a calculated one from the Alexandria database"}, "ground_state": {"method": "r²SCAN", "program": "our DFT code", "energy_above_hull_meV_per_atom": 36, "magnetic_order": "none"}, "run_times": {"this_property": ["Our DFT code, r²SCAN single point with Bader charges (8 atoms, 500 k-points): 19 s on 4 vCPUs (AMD EPYC)."]}}